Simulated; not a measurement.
{"formula": "Ca2Zr3O8", "space_group": "C2/m", "property": "point defect", "of": {"defect": "La on Ca's site"}, "method": {"name": "r²SCAN supercell at one k-point, searched from several starting structures in PBEsol, corrected for its size, and set against HSE06's band edges", "program": "VASP 6.6.1, with our DFT code for the band edges and the permittivity, and pydefect 0.10.1 for the correction"}, "notes": ["Charges from +1 to −1 were calculated, in a supercell of 65 atoms whose images lie 9.7 Å apart. There, at one mean-value k-point, away from Γ, VASP relaxed ten defect structures with PBEsol, and then, with r²SCAN, the best at each charge that the defect held. A relaxation stops, often at its first step in the second functional, once it is predicted to gain under 4 meV more in the first or 8 meV in the second, and that gain is counted. One that runs out of steps may have up to 50 meV left. The size correction (after Kumagai and Oba) uses a static permittivity of 10.7 to 19.2 by axis.", "The remaining notes are on the crystal's structure and ground state.", "The gap in r²SCAN is typically 20 to 30% too narrow, by our tests."], "caution": "Some of these results are doubtful; see the notes after them.", "values": {"host_band_gap_eV": 5.39, "stable_charges": [1, 0], "further_charges_may_be_stable": true, "transition_levels": [{"charges": "+1/0", "above_valence_band_eV": null, "below_conduction_band_eV": null}], "formation_energy_with_fermi_level_at_valence_band_top_eV": {"+1": -4.57, "0": null}, "formation_energy_with_fermi_level_in_mid_gap_eV": -1.87, "growth_for_these_energies": {"favours_the_defect": "most", "chemical_potentials_from_elements_at_0_K_eV": {"La": -1.51, "Ca": -1.3}, "in_equilibrium_with": ["the phases into which the crystal would decompose, in its place", "solid Ca₂Zr₇O₁₆ (structure by analogy)", "solid CaZrO₃ from the Materials Project", "solid ZrO (structure by analogy)", "solid La₂Zr₂O₇ from the Materials Project"]}, "unpaired_electrons": {"+1": 0, "0": 1}}, "structure": {"cell": {"a": 11.301, "b": 6.514, "c": 5.422, "beta": 111.2}, "sites": [["Ca", "4i", 0.2799, 0, 0.849], ["Zr", "2a", 0, 0, 0], ["Zr", "4h", 0, 0.2639, 0.5], ["O", "4i", 0.1017, 0, 0.4138], ["O", "4i", 0.3968, 0, 0.5687], ["O", "8j", 0.1109, 0.2185, 0.8974]], "relaxed_in": "r²SCAN", "starting_structure": "a calculated one from the Open Quantum Materials Database"}, "ground_state": {"method": "r²SCAN", "program": "our DFT code", "energy_above_hull_meV_per_atom": 59, "magnetic_order": "none"}, "notes_on_the_results": {"notes": ["Aligned by the mean electrostatic potential, HSE06's valence-band top lies 0.72 eV below r²SCAN's, and its conduction-band bottom 0.36 eV above r²SCAN's, whose gap is 4.32 eV with the supercell's settings. Unless it is said below, a deep level stays put while those edges move, so its depth changes by that edge's shift.", "It isn't known whether the defect can turn negative.", "At a charge of +1, it has 6 O at 2.36 to 2.49 Å, where Ca had 6 O at 2.35 to 2.49 Å. At a charge of 0 the defect has the localised electron. 43% of its orbital is on one Zr, with 31% in all on four more Zr nearby. The first Zr's 6 bonds to O, of 2.07 to 2.13 Å, lengthen by between 0.02 and 0.07 Å.", "These energies put the crystal 59 meV per atom above its competing phases of other formulas, so it is taken as level with them, which narrows the chemical potentials' range or fixes them.", "The following capture's numbers are only for information, and aren't settled, since the energy of one of its two charges isn't. At a charge of 0 the defect can capture a hole from the valence-band top, which frees 4.81 eV. The atoms then move, by 1.4 amu^½ Å in mass-weighted distance, and give 0.78 eV to phonons, so the emission peaks at 4.04 eV. Of that relaxation, 0.38 eV is the correction for the cell's size, mostly for the ions' polarisation beyond it. The motion and its forces are only those within the cell. By the forces that set off that motion, the phonons' mean energy is 68 meV, and so the Huang–Rhys factor is 11. That makes the band 0.54 eV wide at half its height in the cold, and 0.58 eV at 300 K. The two states' parabolas cross 5.2 eV up, which is the classical barrier to capture without light. Any error in HSE06's gap passes into these energies.", "Where La has a partly filled d or f shell, its levels are less sure, since r²SCAN misplaces such a shell. At a charge of −1 the extra electrons spread widely from each of the search's usual starting structures that settled in PBEsol, whose conduction band lies too low. So four distorted starting structures were relaxed again at a k-point where that band lies 0.23 eV higher. None gave a settled structure with those electrons localised in the gap. A DX centre isn't ruled out.", "At a charge of 0 the electron is loosely trapped. In our tests such ones came out up to 1.1 eV deeper than in HSE06, so that charge's energy and levels aren't settled.", "These numbers aren't settled, and are only for information. With the Fermi level at the valence-band top, the formation energy came out at 0.24 eV at a charge of 0. A localised carrier's energy is from an orbital of the distorted cell without it, and moves with its band edge from r²SCAN to HSE06. Counted from the valence-band top, the runs put the level (+1/0) at 4.82 eV.", "O₂ is taken as no richer than at 1000 K and 1 bar, and all else is at 0 K. With the Fermi level less than 4.57 eV above the valence-band top its energy is below zero, so it would form until it had pushed the Fermi level back. No growth is in equilibrium with so unstable a crystal. Its own atoms' chemical potentials are on average 0.06 eV higher than those that are used, and one element's may be many times that, which would shift the formation energies, but not the levels.", "Only the nearest neighbours are listed, so longer bonds may be left out. HSE06 often makes so wide a gap too narrow, by a few tenths of an eV or, in the widest, by over 2 eV, so levels may lie further from one edge or both than is given, and one just inside the true gap may be missed. The edges' error also passes into the formation energies of charged states, and of those with a shallow or localised carrier.", "The remaining notes are on the crystal's structure and ground state.", "Learned potentials relaxed some other structures of this formula and put them higher, and DFT didn't calculate them, so one may still be lower."], "on_the_method": {"known_error": "Twenty donors' levels were 0.15 eV from measured ones on average, but the seven deeper than 0.1 eV were 0.4 off and the worst 1.4; formation energies were 0.5 eV off for Schottky and Frenkel pairs, nearly all in halides, and a like calculation of neutral oxygen vacancies was 0.8 eV off."}}, "run_times": {"this_property": ["Our DFT code, r²SCAN single point (13 atoms, 60 k-points): 6 s on 4 vCPUs (Intel Xeon Platinum 8488C).", "Our DFT code, HSE06 single point with band energies (13 atoms, 30 k-points, bands at 6 k-points): 40 s on 16 vCPUs (AMD EPYC).", "Our DFT code, r²SCAN single point with band energies (13 atoms, 135 k-points, bands at 4 k-points): 13 s on 4 vCPUs (Intel Xeon 6975P-C).", "Our DFT code, r²SCAN DFPT Γ-point phonons, permittivity and Born charges with their ground state (13 atoms, 60 k-points, further k-points of its own for the field's response): 16 s on 16 vCPUs (AMD EPYC).", "pydefect, finite-size charge corrections, 17 runs: 2 to 4 s each on 4 vCPUs (AMD EPYC), summing to 43 s.", "Its runs, timed or not, include those on the perfect crystal, and any on an element, but not those behind its hull of competing phases."]}}